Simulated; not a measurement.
{"formula": "Gd5Sb3", "space_group": "P6_3/mcm", "property": "Bader charges", "method": {"name": "r²SCAN+rVV10, with Bader's analysis of an all-electron density by linearised augmented plane waves (LAPW), on the structure that was relaxed by PAW", "program": "The DFT code, after a first analysis in the DFT code", "known_error": "LAPW is used since a first analysis by PAW showed a very flat density between the atoms. There a small change of the density can create, remove or multiply the electrons outside the atoms, and the DFT code warns that even a small error or strain can change an atom's charge by over 1 e. We give no figure for LAPW's own error, and these values are for one functional, one volume and one k-mesh, and for its default basis. A larger basis can still change or remove a faint maximum."}, "notes": ["A Bader charge is not an oxidation state: in a salt it's usually smaller, and in an alloy it also counts how the atoms share the space.", "Our own script averages the atoms' charges, and gives any maximum of the density on a bond between two like atoms of a non-metal or metalloid to those atoms.", "Electrons between the atoms, as in an electride, count as an atom's unless the density has a maximum there.", "The values leave out spin–orbit coupling."], "caution": "The crystal's structure or ground state is in some doubt; see the notes after the results.", "values": {"mean_charges_e": {"Gd": 1.12, "Sb": -1.87}, "mean_basin_volumes_Å3": {"Gd": 22.6, "Sb": 37.7}}, "structure": {"cell": {"a": 9.074, "c": 6.347}, "sites": [["Gd", "4d", "1/3", "2/3", 0], ["Gd", "6g", 0.2513, 0, 0.25], ["Sb", "6g", 0.6132, 0, 0.25]], "relaxed_in": "r²SCAN+rVV10", "starting_structure": "a calculated one from the Open Quantum Materials Database"}, "ground_state": {"method": "r²SCAN+rVV10", "program": "dft", "energy_above_hull_meV_per_atom": 4, "magnetic_order": "ferromagnetic"}, "notes_on_the_results": {"notes": ["LAPW finds no maxima of the density that belong to no atom, but a small change of the density could create some.", "A run by PAW on the same build, with a cutoff of 700 eV, has no electrons outside the atoms, and the same charges within 0.01 e.", "The LAPW run was spin-polarised, and its cell of 16 atoms ended with an absolute magnetisation of 79.09 μB, for the first analysis's 79.08.", "The remaining notes are on the crystal's structure and ground state.", "r²SCAN+rVV10 can choose the wrong magnetic order in a metal."]}, "run_times": {"this_property": ["r²SCAN+rVV10 single point with Bader charges (16 atoms, 288 k-points, spin-polarised): 1.9 min on 16 vCPUs (AMD EPYC).", "r²SCAN+rVV10 all-electron LAPW single point with Bader charges (16 atoms, 288 k-points, spin-polarised): 2.2 min on 16 vCPUs (Intel Xeon).", "r²SCAN+rVV10 single point with Bader charges (16 atoms, 288 k-points, spin-polarised, 700 eV cutoff): 85 s on 16 vCPUs (Intel Xeon).", "Together these used 87 vCPU-minutes."]}}